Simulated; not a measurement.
{"formula": "Ba3CaLa2Cu6O13", "space_group": "Cm", "property": "effective masses", "method": {"name": "r²SCAN without spin–orbit coupling or phonons, as the bare bands' conductivity masses, averaged over each edge's carriers at 300 K", "program": "The DFT code and BoltzTraP2 26.3.1", "known_error": "We have no test on magnets, whose masses depend strongly on the functional."}, "notes": ["A carrier's mass is the harmonic mean over directions.", "The distance to the next band is the least at one k-point, among the states within 0.1 eV of the edge.", "The moments are held in their order, which a real crystal may have lost at 300 K. Another order, even of nearly the same energy, can halve or double a heavy mass.", "Values are capped at 50 mₑ. A heavier mass is only rough, and the interpolation's noise can make it far too light.", "The calculated cell is nearly 2 copies of a smaller one. That folds the bands, so the next band can be the same one, brought from another wavevector.", "The remaining notes are on the crystal's structure and ground state.", "r²SCAN binds monovalent Cu in oxides too weakly against divalent Cu and the metal, by about 0.1 eV for each Cu atom in our test against measurement. So it makes Cu₂O unstable against CuO and Cu, though the real one is stable.", "r²SCAN can choose the wrong magnetic order, or give one to a crystal that really has none."], "caution": "Some of these results are doubtful; see the notes after them.", "values": {"electron_mass_mₑ": 1.0, "electron_masses_by_direction_mₑ": {"along a": 0.64, "along b": 0.77, "normal to the ab plane": "over 50"}, "electron_density_of_states_mass_mₑ": 1.6, "effective_density_of_conduction_states_at_300_K_per_cm3": 4.9e+19, "distance_to_the_next_conduction_band_of_its_spin_eV": 0.11, "hole_mass_mₑ": 1.3, "hole_masses_by_direction_mₑ": {"along a": 0.74, "along b": 1.1, "normal to the ab plane": 20}, "hole_density_of_states_mass_mₑ": 2.1, "effective_density_of_valence_states_at_300_K_per_cm3": 7.8e+19, "distance_to_the_next_valence_band_of_its_spin_eV": 0.02}, "structure": {"cell": {"a": 7.746, "b": 7.872, "c": 12.231, "beta": 107.35}, "sites": [["Ba", "2a", 0, 0, 0], ["Ba", "2a", 0.1974, 0, 0.3721], ["Ba", "2a", 0.5117, 0, 0.0088], ["Ca", "2a", 0.6983, 0, 0.3898], ["La", "2a", 0.3533, 0, 0.686], ["La", "2a", 0.8536, 0, 0.6854], ["Cu", "4b", 0.0298, 0.2508, 0.531], ["Cu", "4b", 0.1753, 0.2494, 0.8383], ["Cu", "4b", 0.3561, 0.2689, 0.1972], ["O", "2a", 0.0305, 0, 0.543], ["O", "2a", 0.168, 0, 0.8224], ["O", "2a", 0.5436, 0, 0.5545], ["O", "2a", 0.668, 0, 0.8246], ["O", "2a", 0.8184, 0, 0.225], ["O", "4b", 0.2679, 0.2406, 0.0431], ["O", "4b", 0.2896, 0.2509, 0.5501], ["O", "4b", 0.4175, 0.2503, 0.822], ["O", "4b", 0.4739, 0.2072, 0.3422]], "relaxed_in": "r²SCAN", "starting_structure": "a calculated one from the Alexandria database"}, "ground_state": {"method": "r²SCAN", "program": "dft", "energy_above_hull_meV_per_atom": 34, "magnetic_order": "antiferromagnetic"}, "notes_on_the_results": {"notes": ["Electrons: 0.64 mₑ along a, 0.77 along b and 57 normal to the ab plane, with a harmonic mean of 1.04. Their density-of-states mass, with all bands and valleys, is 1.57 mₑ. At the edge's own wavevector, the next band of its spin lies 0.14 eV higher. Among the states within 0.1 eV of the edge, that vertical distance falls to about 0.11 eV.", "The gap of these bands, 0.30 eV, is well under HSE06's, 2.47, but HSE06 can overstate the gaps of such compounds, so either may be the nearer.", "The remaining notes are on the crystal's structure and ground state.", "Another structure of this formula, one from the Materials Project in space group Cm too but with its atoms arranged differently, lies 11 meV per atom below the crystal.", "Without a U, the gap in r²SCAN of a compound with moments on an open d shell can be several times too narrow."]}, "run_times": {"this_property": ["r²SCAN single point with band energies, 6 runs (25 atoms, 120 k-points, spin-polarised): from 1.9 min (bands at 1 k-point) to 6.7 min (bands at 320 k-points) on 16 vCPUs, summing to 22 min.", "BoltzTraP2, band interpolation and Boltzmann transport (25 atoms, 14 bands, 602 irreducible k-points): 8 s on 4 vCPUs (AMD EPYC).", "Together these used 5.8 vCPU-hours."]}}